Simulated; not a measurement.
{"formula": "La3Pd5Si", "space_group": "Imma", "property": "surface energy and work function", "of": {"face": "(0 1 0)", "terminations": ["LaPdSi, with 2 Pd at 1.87 Å beneath it as cut", "2 Pd, with La at 0.78 Å beneath it as cut"]}, "method": {"name": "r²SCAN on a slab", "program": "dft", "known_error": "In our r²SCAN tests, work functions were 0.2 eV too low on average and up to 0.7 (37 faces of 16 crystals), and five elements' mean surface energies within 21% of measurement; compounds' are untested."}, "notes": ["The surface stress is rough: in our test on one face of a metal, it went from 0.8 to 1.9 N/m with the mesh and the thickness.", "The cut breaks 20.9 La–Pd (2.98 to 3.34 Å), 7.0 La–La (3.85 to 4.02 Å), 7.0 Pd–Pd (3.07 Å), 7.0 Pd–Si (2.51 Å) and 3.5 La–Si (3.20 Å) bonds per nm², for the two new faces together.", "The slab's two sides differ, so its energy and stress are their means, and any pair of numbers is in the order of the terminations.", "The slab is bare and stoichiometric. A learned potential (PET-OMat) chose its cut and starting positions, from which r²SCAN relaxed it, with its middle held. A reconstruction may have been missed, and no other thickness was tried."], "values": {"mean_surface_energy_J_per_m2": 1.19, "work_function_eV": [3.48, 3.82], "mean_tensile_surface_stress_averaged_over_directions_N_per_m": 1.3, "outer_atoms_move_out_from_slab_middle_A": [{"La": -0.05, "Pd": -0.25, "Si": 0.02}, {"Pd": -0.27}]}, "structure": {"cell": {"a": 7.476, "b": 13.204, "c": 7.683}, "sites": [["La", "4e", 0, 0.25, 0.6321], ["La", "8h", 0, 0.0489, 0.2693], ["Pd", "4c", 0.25, 0.25, 0.25], ["Pd", "16j", 0.1975, 0.1082, 0.9373], ["Si", "4e", 0, 0.25, 0.0378]], "relaxed_in": "r²SCAN", "starting_structure": "a calculated one from the Materials Project", "slab": {"atoms": 36, "thickness_A": 13.2, "surface_cell": {"a": 7.48, "b": 7.68, "gamma": 90.0}}}, "ground_state": {"method": "r²SCAN", "program": "dft", "energy_above_hull_meV_per_atom": 0, "magnetic_order": "none"}, "notes_on_the_results": {"notes": ["Another cut of this face gives 1.26 J/m², as the mean of its two sides."]}, "run_times": {"this_property": ["The learned potential PET-OMat, first guess at the structure, which DFT may not use (18 atoms): 7 s on 4 vCPUs (Intel Xeon).", "The learned potential PET-OMat, screening and relaxations of candidate slabs, 3 runs (at most 112 atoms): from 75 s (1 face) to 10 min (13 faces) on 16 vCPUs (AMD EPYC), summing to 13 min.", "r²SCAN relaxation in a fixed cell, 7 runs (cell with vacuum): from 43 s (36 atoms, 25 k-points, 5 steps) to 3.4 min (72 atoms, 15 k-points, 6 steps) on 16 vCPUs (AMD EPYC), summing to 12 min.", "r²SCAN single point, 12 runs: from 46 s (18 atoms, 637 k-points) to 4.8 min (36 atoms, 320 k-points) on 16 vCPUs, summing to 25 min.", "Together these used 13 vCPU-hours.", "These runs were for 7 cuts of its faces together."]}}